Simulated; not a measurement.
{"formula": "CaLa2IrO6", "space_group": "P2_1/c", "property": "band gap", "method": {"name": "HSE06, without phonons or spin–orbit coupling", "program": "The DFT code (and the DFT code for the ground state's spin–orbit coupling)", "known_error": "In our one test on a magnet of a 4d or 5d metal HSE06's gap was about 2 eV wider than the measured one, and in 44 magnetic insulators of 3d metals it missed by 0.7 eV on average."}, "notes": ["The least direct gap is taken within one spin.", "HSE06's band edges were sought on its k-mesh, at points where the ground state's bands lie at or near their edges, and where its own levels pointed to a narrower gap. So a place that symmetry doesn't fix is usually taken from those bands, and is only rough.", "HSE06 with spin–orbit coupling isn't set up here for magnets.", "Spin–orbit coupling, which is left out, may change this gap.", "An atomic sphere holds only a third to three quarters of a 4d or 5d ion's spin.", "Coordinates of k are in the reciprocal axes of the conventional cell.", "The remaining notes are on the crystal's structure and ground state.", "The ground state's two gaps alone don't show whether spin–orbit coupling has inverted the bands.", "The magnetic orders were compared without spin–orbit coupling, which is strong on Ir, and can change which is lowest.", "r²SCAN can choose the wrong magnetic order, or give one to a crystal that really has none."], "caution": "Some of these results are doubtful; see the notes after them.", "structure": {"cell": {"a": 5.69, "b": 5.953, "c": 9.878, "beta": 124.78}, "sites": [["Ca", "2a", 0, 0, 0], ["La", "4e", 0.2688, 0.0598, 0.7485], ["Ir", "2d", 0.5, 0, 0.5], ["O", "4e", 0.1587, 0.0372, 0.2676], ["O", "4e", 0.2635, 0.6894, 0.0561], ["O", "4e", 0.3819, 0.2181, 0.0591]], "relaxed_in": "r²SCAN", "starting_structure": "a calculated one from the Alexandria database"}, "values": {"band_gap_eV": 1.54, "gap_type": "indirect, but nearly direct", "valence_top_at": "zone-boundary point k = (0.5, 0.5, −0.5)", "conduction_bottom_at": "near k = (0.5, 0.4, 0.01)", "least_direct_gap_eV": 1.56, "least_direct_gap_at": "zone-boundary point k = (0.5, 0.5, −0.5)", "band_gap_with_spin_orbit_eV": null, "sizes_of_the_largest_moments_within_atomic_spheres_μB": {"Ir": 0.53}}, "ground_state": {"method": "r²SCAN", "program": "The DFT code, and the DFT code for spin–orbit coupling, in r²SCAN's locally collinear form", "energy_above_hull_meV_per_atom": 15, "band_gap_eV": 0.28, "band_gap_with_spin_orbit_eV": 0.43, "magnetic_order": "ferromagnetic", "kind_of_order_is_decided_in_this_method": false}, "notes_on_the_results": {"notes": ["Both edges belong to the minority spin.", "HSE06 can hold up moments and open a false gap in a compound of a 4d or 5d metal that is really a metal, as many ruthenates and molybdates are.", "The remaining notes are on the crystal's structure and ground state.", "The magnetic order is undecided, since the lowest states are too close to rank with confidence.", "The gap depends on the order: in r²SCAN and on the same k-points, another state, with opposed spins and no net moment, has a gap that is 0.06 eV wider.", "Spin–orbit coupling takes the ground state's largest spin moment from 0.50 to 0.10 μB.", "The two runs' gaps are 0.43 eV with the coupling and 0.30 eV without it. The gap with the coupling is given as it stands, so its difference from the ground state's own gap includes the change of PAW data. With the coupling, single spins ended up to 57° from their starting order and axis, so its changes include that.", "With spin–orbit coupling, Ir's spin density can point many ways within each atom, and r²SCAN has no unique form for that. The run with it takes the locally collinear form, which follows the spin's direction at each point. The gap and Ir's spin can depend strongly on that choice, and on the code. The projected form, which is the DFT code's default and takes only the spin along one axis, tends to give narrower gaps, and the multicollinear form wider ones. None is known to be the most accurate."]}, "run_times": {"this_property": ["HSE06 single point with band energies, 4 runs (20 atoms, 36 k-points, spin-polarised): from 93 s (bands at 5 k-points) to 2.4 min (bands at 10 k-points) on 16 vCPUs (AMD EPYC), summing to 7.3 min."]}}